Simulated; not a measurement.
{"formula": "Cu2CdGeSe4", "space_group": "I-42m", "property": "spin–orbit splittings at the band edges", "method": {"name": "r²SCAN with spin–orbit coupling", "program": "dft", "known_error": "In our tests on 11 semiconductors with no atom heavier than tellurium, r²SCAN's split-off energies were typically 5% under the measured ones (in Carrier and Wei, arXiv:cond-mat/0403409), while its gaps are usually too narrow, and its spin splittings have had only one test against measurement (Sakano et al., arXiv:1205.3005)."}, "notes": ["The bands, and so the gap, were made self-consistent with spin–orbit coupling, with no atom moved.", "The remaining notes are on the crystal's structure and ground state.", "r²SCAN puts Cu's and Ag's filled d levels too high, so such a compound's gap is typically 0.6 to 1.1 eV too narrow, and can close."], "caution": "Some of these results are doubtful; see the notes after them.", "values": {"r²SCAN_gap_without_the_coupling_eV": 0.16, "r²SCAN_gap_with_the_coupling_eV": 0.11, "valence_top_at": "Γ", "conduction_bottom_at": "Γ", "valence_split_off_energy_eV": 0.13, "valence_spin_splitting_meV": 1, "valence_spin_splitting_coefficient_α_eV_Å": 0.18, "conduction_spin_splitting_meV": 2, "conduction_spin_splitting_coefficient_α_eV_Å": 0.53}, "measured": ["Measured: band gap 1.14 eV (powder, external quantum efficiency edge).", "Measured: band gap 1.2 eV (tetragonal stannite, single crystal, 300 K, optical absorption).", "Measured: optical gap 1.2 eV (taken as a direct gap, at 300 K, from a Tauc plot of absorption, on a single crystal)."], "structure": {"cell": {"a": 5.774, "c": 11.083}, "sites": [["Cu", "4d", 0, 0.5, 0.25], ["Cd", "2a", 0, 0, 0], ["Ge", "2b", 0, 0, 0.5], ["Se", "8i", 0.2306, 0.2306, 0.3647]], "relaxed_in": "r²SCAN", "starting_structure": "a calculated one from the Materials Project"}, "ground_state": {"method": "r²SCAN", "program": "dft", "energy_above_hull_meV_per_atom": 3, "magnetic_order": "none"}, "notes_on_the_results": {"notes": ["In so narrow a gap the coupling may have inverted the bands, which this calculation doesn't check.", "r²SCAN's gap with the coupling, 0.11 eV, is well under HSE06's with spin–orbit coupling, 0.78, which can make the spin splittings many times too large.", "Without the coupling, the valence edge at Γ has three levels within 1.0 meV. With it, the second pair of levels there lies 4.9 meV lower than the first, and the third 135 meV lower. That fits one threefold level which the crystal field has split, with a split-off energy of 133 meV, though the levels' orbitals weren't examined.", "Without the coupling, the conduction edge isn't a threefold level that lies clear of the other bands, so it gets no split-off energy.", "Spins at the valence edge: the band's two branches lie 1.4 meV apart. The edge lies 0.004 Å⁻¹ from Γ, where time reversal makes them meet, and under 1 meV higher than the band there. Near Γ they part by 2αk, with a linear coefficient α of 0.18 eV Å in every direction. The spins turn the opposite way to k as k goes round the point, in Dresselhaus's pattern. Their component along any one axis makes up at most 50% of their squared length, with each direction of k weighted by its splitting squared. But the spin–orbit field that splits the branches keeps less to one axis than the spins do, since they follow it more fully along some axes than along others. The field's share, which is the largest α² over the sum of α² along α's three principal axes, is 37%, and counts as the overall share.", "Spins at the conduction edge: the band's two branches lie 2.2 meV apart. Near Γ they part by 2αk, with a linear coefficient α of 0.53 eV Å across [0 0 1] and next to nothing along it. The spins turn the opposite way to k as k goes round the point, in Dresselhaus's pattern. Their component along any one axis makes up at most 50% of their squared length, with each direction of k weighted by its splitting squared.", "The remaining notes are on the crystal's structure and ground state.", "Learned potentials relaxed some other structures of this formula and put them higher, and DFT didn't calculate them, so one may still be lower."]}, "run_times": {"this_property": ["r²SCAN+SOC single point with band energies (8 atoms, 75 k-points, with a search for the band edges): 80 s on 16 vCPUs (AMD EPYC)."]}}